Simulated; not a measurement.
{"formula": "Ag2Zn4Ga", "space_group": "C2/m", "property": "relaxed structure and formation energy", "method": {"name": "r²SCAN", "program": "dft", "known_error": "On alloys and other crystals with few anions or none in our tests, it missed measured formation enthalpies by 0.05 eV per atom and volumes by 1.5% on average. Its competing phases and elements may have used any of our builds. Put on one zero, their energies agreed within 0.13 meV per atom in nine of ten, but about one magnetic run in fifty ended in another state."}, "notes": ["The hull is built from a list of measured and predicted phases of these elements, in the same method. Most of those were relaxed by a learned potential and then loosely by DFT, which in a few left the potential's cell as it was.", "In our tests the cohesive energies of 22 transition metals missed by 0.4 eV per atom on average, and a compound carries its elements' errors in proportion.", "The states at the Fermi level are averaged over about 0.1 eV.", "A label such as Ag1 counts that element's sites, in the structure's order.", "The formation energy is relative to fcc Ag, hcp Zn and α-Ga.", "Our list of phases has no other structure of this formula, so none was compared."], "values": {"formation_energy_eV_per_atom": 0.029, "energy_above_hull_meV_per_atom": 70, "cohesive_energy_eV_per_atom": 2.04, "band_gap_eV": 0.0, "states_at_fermi_level_per_eV_per_atom": 0.23, "unenhanced_sommerfeld_coefficient_mJ_per_K2_per_mol_of_atoms": 0.53, "density_g_per_cm3": 8.1, "volume_Å3_per_atom": 16.03, "magnetic_order": "none", "dimensions_of_bonding": 3, "is_polar": false, "nearest_neighbours_Å": {"Ag–Ga": 2.61, "Zn–Zn": 2.63}, "neighbours": {"Ag1": "2 Ga at 2.61 Å, 8 Zn (4 at 2.78 and 4 at 2.90 Å) and 2 Ag at 3.17 Å", "Ag2": "2 Ga at 2.65 Å, 8 Zn (4 at 2.66 and 4 at 2.95 Å) and 2 Ag at 3.17 Å", "Zn": "5 Zn at 2.63 to 2.78 Å, 2 Ga at 2.65 and 3.02 Å and 4 Ag at 2.66 to 2.95 Å", "Ga": "4 Ag (2 at 2.61 and 2 at 2.65 Å) and 8 Zn (4 at 2.65 and 4 at 3.02 Å) [distorted cuboctahedron]"}, "lowest_mixture_of_other_formulas": [{"formula": "AgZn2", "space_group": "Fd-3m", "share_of_atoms": 0.857, "formation_energy_eV_per_atom": -0.048, "structure_is_by_analogy": true}, {"formula": "Ga", "share_of_atoms": 0.143}], "energy_above_that_mixture_meV_per_atom": 70}, "structure": {"cell": {"a": 5.218, "b": 8.432, "c": 5.3, "beta": 105.79}, "sites": [["Ag", "2a", 0, 0, 0], ["Ag", "2d", 0, 0.5, 0.5], ["Zn", "8j", 0.2018, 0.2302, 0.7306], ["Ga", "2b", 0, 0.5, 0]], "relaxed_in": "r²SCAN", "before_relaxation": {"source": "a calculated one from the Alexandria database", "space_group": "P-1", "cell": {"a": 4.917, "b": 5.177, "c": 5.438, "alpha": 100.55, "beta": 97.65, "gamma": 116.63}, "sites": [["Ag", "1a", 0, 0, 0], ["Ag", "1h", 0.5, 0.5, 0.5], ["Zn", "2i", 0.0662, 0.5238, 0.7695], ["Zn", "2i", 0.476, 0.936, 0.2318], ["Ga", "1b", 0, 0, 0.5]]}}, "notes_on_the_results": {"notes": ["DFT reaches this structure both by itself and after a learned potential has taken the relaxation's first steps. No distortion of lower symmetry was looked for, except any that an order of spins or orbitals brings, so the crystal may be unstable against one.", "The crystal's relaxation began in space group P-1 with 7 atoms in the primitive cell, and ended within 0.03 Å of the higher symmetry of space group C2/m.", "No lower state came from starting with parallel spins."]}, "run_times": {"relaxation_and_ground_state": ["The learned potential PET-MAD, first guess at the structure, which DFT may not use (7 atoms): 15 s on 4 vCPUs (AMD EPYC).", "r²SCAN single point, 3 runs (7 atoms): from 10 s (7×7×7 k-mesh, light settings) to 16 s (96 k-points, spin-polarised) on 4 vCPUs, summing to 38 s.", "r²SCAN single point, 2 runs (7 atoms, 7×7×7 k-mesh, spin-polarised, light settings): 10 to 11 s each on 16 vCPUs (AMD EPYC).", "r²SCAN relaxation, 3 runs (7 atoms): from 10 s (150 k-points, 5 steps) to 25 s (864 k-points, 6 steps) on 16 vCPUs, summing to 55 s.", "r²SCAN single point with band energies (7 atoms, 420 k-points, bands at 1,063 k-points): 12 s on 16 vCPUs (AMD EPYC).", "Together these used 27 vCPU-minutes."]}}